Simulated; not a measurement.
{"formula": "C12H17KO", "space_group": "P2_1", "property": "band gap under pressure", "method": {"name": "r²SCAN+rVV10, from cells of slightly less and more volume with the shape and atoms relaxed, at 0 K", "program": "dft", "known_error": "In our tests of r²SCAN on nine mostly stiff crystals without moments, the gap's dE/d ln V was on average 1.0 eV from the measured one and its dE/dP 7 meV per GPa, though a soft crystal's error per GPa can be many times that."}, "notes": ["Its molecules, chains or layers are only weakly bound to one another, so the modulus, and any slope per GPa, is rough.", "The remaining notes are on the crystal's structure and ground state.", "The gap in r²SCAN+rVV10 is typically 20 to 30% too narrow, by our tests."], "caution": "Some of these results are doubtful; see the notes after them.", "values": {"gap_slope_with_pressure_meV_per_GPa": -201, "gap_slope_with_log_volume_eV": 1.66, "least_direct_gap_slope_with_log_volume_eV": 1.62, "hydrostatic_bulk_modulus_GPa": 8.3}, "structure": {"cell": {"a": 9.259, "b": 6.406, "c": 9.865, "beta": 99.4}, "sites": [["K", "2a", 0.1676, 0.0271, 0.4856], ["H", "2a", 0.0272, 0.216, 0.7591], ["H", "2a", 0.0466, 0.0365, 0.8983], ["H", "2a", 0.037, 0.3549, 0.3215], ["H", "2a", 0.1066, 0.7046, 0.1316], ["H", "2a", 0.1182, 0.2217, 0.1096], ["H", "2a", 0.1551, 0.56, 0.7846], ["H", "2a", 0.2592, 0.1765, 0.2514], ["H", "2a", 0.2739, 0.3845, 0.1392], ["H", "2a", 0.2944, 0.8919, 0.8601], ["H", "2a", 0.3104, 0.6996, 0.9902], ["H", "2a", 0.298, 0.2378, 0.7521], ["H", "2a", 0.3127, 0.3072, 0.927], ["H", "2a", 0.357, 0.6836, 0.2618], ["H", "2a", 0.4565, 0.7431, 0.9001], ["H", "2a", 0.4585, 0.3625, 0.8365], ["H", "2a", 0.4838, 0.8111, 0.6896], ["H", "2a", 0.525, 0.8527, 0.4505], ["C", "2a", 0.032, 0.6108, 0.1822], ["C", "2a", 0.1171, 0.4455, 0.2754], ["C", "2a", 0.1961, 0.2977, 0.1897], ["C", "2a", 0.1968, 0.5128, 0.5315], ["C", "2a", 0.2204, 0.5441, 0.3929], ["C", "2a", 0.2734, 0.5709, 0.785], ["C", "2a", 0.2946, 0.6152, 0.6392], ["C", "2a", 0.3371, 0.7363, 0.8889], ["C", "2a", 0.3387, 0.664, 0.3673], ["C", "2a", 0.3393, 0.3564, 0.8279], ["C", "2a", 0.4099, 0.7348, 0.6079], ["C", "2a", 0.4343, 0.7593, 0.4727], ["O", "2a", 0.0925, 0.394, 0.5602]], "relaxed_in": "r²SCAN+rVV10", "starting_structure": "a measured one from the Crystallography Open Database"}, "ground_state": {"method": "r²SCAN+rVV10", "program": "dft", "energy_above_hull_meV_per_atom": 79, "band_gap_eV": 3.15, "magnetic_order": "none"}, "notes_on_the_results": {"notes": ["With 2% less and more volume (steps of 0.02 in ln V), and the shape and atoms relaxed, the pressure changes by +0.18 and −0.15 GPa, which is a bulk modulus of 8.3 GPa. Each 1% of volume changes a by 0.34%, b by 0.30% and c by 0.40%, and the angles too.", "The r²SCAN+rVV10 gap changes by −33 meV when squeezed and by +33 meV when stretched, so dE/d ln V is 1.66 eV and dE/dP is −200.5 meV per GPa.", "The least direct gap changes by −32 meV when squeezed and by +33 meV when stretched, so its dE/d ln V is 1.62 eV and its dE/dP is −196.3 meV per GPa.", "In this method a strain lowers the structure's energy, so it is mechanically unstable, and these results are for it with its symmetry kept.", "The remaining notes are on the crystal's structure and ground state.", "Its volume ends 7% smaller than in the measured structure from which it began. The calculation leaves out thermal and zero-point expansion."]}, "run_times": {"this_property": ["r²SCAN+rVV10 relaxation in a fixed cell, 9 runs (62 atoms, 72 k-points): from 37 s (3 steps) to 2.2 min (9 steps) on 16 vCPUs, summing to 12 min.", "r²SCAN+rVV10 single point with band energies, 3 runs (62 atoms, 18 k-points): from 17 s (bands at 29 k-points) to 28 s (bands at 44 k-points) on 16 vCPUs (AMD EPYC), summing to 71 s.", "Together these used 3.6 vCPU-hours."]}}